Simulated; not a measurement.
{"formula": "ScRhSi3", "space_group": "Cmmm", "property": "relaxed structure and formation energy", "method": {"name": "r²SCAN", "program": "dft", "known_error": "On alloys and other crystals with few anions or none in our tests, it missed measured formation enthalpies by 0.05 eV per atom and volumes by 1.5% on average. Its competing phases and elements may have used any of our builds. Put on one zero, their energies agreed within 0.13 meV per atom in nine of ten, but about one magnetic run in fifty ended in another state."}, "notes": ["A learned potential took the relaxation's first steps, and DFT finished it. No distortion of lower symmetry was looked for, except any that an order of spins or orbitals brings, so the crystal may be unstable against one.", "The hull is built from a list of measured and predicted phases of these elements, in the same method. Most of those were relaxed by a learned potential and then loosely by DFT, which in a few left the potential's cell as it was.", "In our tests the cohesive energies of 22 transition metals missed by 0.4 eV per atom on average, and a compound carries its elements' errors in proportion.", "The states at the Fermi level are averaged over about 0.1 eV.", "A label such as Si1 counts that element's sites, in the structure's order.", "The formation energy is relative to hcp Sc (ferromagnetic in r²SCAN, unlike the real metal; the moments lower that metal by about 40 meV per Sc atom), fcc Rh and diamond Si.", "Our list of phases has no other structure of this formula, so none was compared."], "values": {"formation_energy_eV_per_atom": -0.677, "energy_above_hull_meV_per_atom": 83, "cohesive_energy_eV_per_atom": 5.37, "band_gap_eV": 0.0, "states_at_fermi_level_per_eV_per_atom": 0.39, "unenhanced_sommerfeld_coefficient_mJ_per_K2_per_mol_of_atoms": 0.92, "density_g_per_cm3": 4.67, "volume_Å3_per_atom": 16.5, "magnetic_order": "none", "dimensions_of_bonding": 3, "is_polar": false, "nearest_neighbours_Å": {"Rh–Si": 2.29, "Sc–Si": 2.95}, "neighbours": {"Sc": "10 Si at 2.95 to 3.22 Å and 4 Rh at 3.06 Å", "Rh": "5 Si (1 at 2.29, 2 at 2.32 and 2 at 2.33 Å) and 4 Sc at 3.06 Å", "Si1": "2 Rh at 2.32 Å, 5 Si (1 at 2.33 and 4 at 2.77 Å) and 2 Sc at 3.22 Å", "Si2": "2 Rh at 2.33 Å, 5 Si (1 at 2.34 and 4 at 2.77 Å) and 2 Sc at 3.20 Å", "Si3": "1 Rh at 2.29 Å, 2 Si at 2.37 Å and 6 Sc (4 at 2.95 and 2 at 3.03 Å)"}, "shortest_distances_of_other_pairs_Å": {"Sc–Sc": 3.87, "Rh–Rh": 3.9}, "lowest_mixture_of_other_formulas": [{"formula": "ScRhSi2", "space_group": "Pnma", "share_of_atoms": 0.8, "formation_energy_eV_per_atom": -0.95, "structure_is_from": "the Materials Project"}, {"formula": "Si", "share_of_atoms": 0.2}], "energy_above_that_mixture_meV_per_atom": 83}, "structure": {"cell": {"a": 3.936, "b": 21.507, "c": 3.898}, "sites": [["Sc", "4i", 0, 0.1726, 0], ["Rh", "4j", 0, 0.3874, 0.5], ["Si", "4i", 0, 0.4459, 0], ["Si", "4j", 0, 0.0544, 0.5], ["Si", "4j", 0, 0.2807, 0.5]], "relaxed_in": "r²SCAN", "before_relaxation": {"source": "a calculated one from the Alexandria database", "space_group": "Cmmm", "cell": {"a": 3.921, "b": 21.72, "c": 3.914}, "sites": [["Sc", "4i", 0, 0.174, 0], ["Rh", "4j", 0, 0.3874, 0.5], ["Si", "4i", 0, 0.4463, 0], ["Si", "4j", 0, 0.0539, 0.5], ["Si", "4j", 0, 0.2809, 0.5]]}}, "notes_on_the_results": {"notes": ["No lower state came from starting with parallel or opposed spins."]}, "run_times": {"relaxation_and_ground_state": ["The learned potential PET-MAD, first guess at the structure, which DFT may not use (10 atoms): 12 s on 4 vCPUs (Intel Xeon).", "r²SCAN single point, 11 runs (10 atoms): from 7 s (60 k-points, spin-polarised) to 32 s (243 k-points, spin-polarised, light settings) on 4 vCPUs, summing to 3.6 min.", "r²SCAN single point, 4 runs (20 atoms, spin-polarised, light settings): from 8 s (98 k-points) to 14 s (135 k-points) on 16 vCPUs, summing to 39 s.", "r²SCAN relaxation (10 atoms, 240 k-points, 6 steps): 7 s on 16 vCPUs (AMD EPYC).", "r²SCAN single point with band energies (10 atoms, 288 k-points, bands at 264 k-points): 8 s on 16 vCPUs (AMD EPYC).", "Together these used 30 vCPU-minutes."]}}